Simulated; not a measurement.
{"formula": "InGa2As3", "space_group": "Cc", "property": "point defect", "of": {"defect": "interstitial As"}, "method": {"name": "HSE06 supercell at one k-point, with the atoms held where r²SCAN+rVV10 left them after a search in PBEsol, and corrected for its size", "program": "VASP 6.6.1, with our DFT code for the band gap and the permittivities, and pydefect 0.10.1 for the correction", "known_error": "This sort of defect wasn't checked systematically, but donors' levels deeper than 0.1 eV were 0.3 eV from measured ones on average, and anion vacancies' 0.5 eV."}, "notes": ["Charges from +1 to −3 were calculated, in a supercell of 48 atoms whose images lie 10.8 Å apart. There, at one mean-value k-point, away from Γ, VASP relaxed 17 defect structures with PBEsol, and then, with r²SCAN+rVV10, the best at each charge that the defect held. A relaxation stops, often at its first step in the second functional, once it is predicted to gain under 4 meV more in the first or 8 meV in the second, and that gain is counted. One that runs out of steps may have up to 50 meV left. The size correction (after Kumagai and Oba) uses a static permittivity of 14.3 to 14.4 by axis.", "Each charge's spin was chosen at a k-point that splits degenerate levels, and in PBEsol unless another came close there, so a higher one may be the true one. Only its likeliest places were calculated, so a lower one may have been missed. Only the nearest neighbours are listed, so longer bonds may be left out."], "caution": "Some of these results are doubtful; see the notes after them.", "structure": {"cell": {"a": 7.085, "b": 12.295, "c": 7.073, "beta": 109.27}, "sites": [["In", "4a", 0, 0.086, 0], ["Ga", "4a", 0.0003, 0.417, -0.0001], ["Ga", "4a", 0.4992, 0.246, -0.0006], ["As", "4a", 0.364, 0.4071, 0.1102], ["As", "4a", 0.3675, 0.2399, 0.6302], ["As", "4a", 0.3918, 0.0817, 0.1321]], "relaxed_in": "r²SCAN+rVV10", "starting_structure": "a calculated one from the Alexandria database"}, "values": {"host_band_gap_eV": 1.01, "stable_charges": [1, 0], "transition_levels": [{"charges": "+1/0", "above_valence_band_eV": 0.8, "below_conduction_band_eV": 0.21}]}, "ground_state": {"method": "r²SCAN+rVV10", "program": "our DFT code", "energy_above_hull_meV_per_atom": 11, "magnetic_order": "none"}, "notes_on_the_results": {"notes": ["VASP then ran HSE06 on three of the defect's structures and on the perfect cell, with the atoms held. Those are the states that were stable in r²SCAN or might become so, and the hybrid hasn't tested any other charge. The valence-band top is the perfect cell's highest level, moved by r²SCAN's step from its k-point to the true top, and the gap of 1.0 eV is HSE06's by our DFT code.", "As the Fermi level rises through the gap, the defect's charge goes from +1 to 0. (+1/0) lies 0.80 eV above the valence-band top and 0.21 eV below the conduction-band bottom. No negative state was found to be stable in the gap (though the crossing (0/−1) lies only 0.10 eV inside the conduction band).", "Counting from the valence-band top, the study from r²SCAN+rVV10's energies, in the same gap, has (+1/0) at 0.66 eV.", "At a charge of 0, with one unpaired electron and 59% of the atoms' spin on one As, it has 1 Ga at 2.32 Å and 1 As at 2.34 Å, and one As atom has moved 0.9 Å away from it. At a charge of +1, it has 1 Ga at 2.32 Å and 2 As at 2.38 to 2.55 Å, and one Ga atom has moved 0.9 Å away from it.", "Not every starting structure settled in the search for a distortion that traps an electron at a charge of +1, so a lower state at a charge of 0 may have been missed.", "The remaining notes are on the crystal's structure and ground state.", "At its size, the gap in r²SCAN+rVV10 is typically 20 to 40% too narrow, by our tests, and can be under half the real one."]}, "run_times": {"this_property": ["Our DFT code, r²SCAN single point, 2 runs (12 atoms): 11 s (36 k-points) and 29 s (135 k-points) on 4 vCPUs (AMD EPYC).", "Our DFT code, r²SCAN single point with band energies (12 atoms, 100 k-points, bands at 150 k-points): 32 s on 16 vCPUs (AMD EPYC).", "Our DFT code, r²SCAN single point with band energies, 2 runs (12 atoms): 19 s (4×4×4 k-mesh, bands at 4 k-points) and 25 s (100 k-points, bands at 5 k-points) on 4 vCPUs (AMD EPYC).", "Our DFT code, HSE06 single point with band energies (12 atoms, 4×4×4 k-mesh, bands at 2 k-points): 3.1 min on 16 vCPUs (AMD EPYC).", "Our DFT code, r²SCAN DFPT Γ-point phonons, permittivity and Born charges with their ground state (12 atoms, 135 k-points, further k-points of its own for the field's response): 3.8 min on 16 vCPUs (AMD EPYC).", "pydefect, finite-size charge corrections, 21 runs: 2 to 3 s each on 4 vCPUs (AMD EPYC), summing to 52 s.", "Its runs, timed or not, include those on the perfect crystal, and the semilocal search for the defect's structures."]}}